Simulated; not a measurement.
{"formula": "RbCrP2Se2S5", "space_group": "C2", "property": "magnetic ground state among collinear orders", "method": {"name": "r²SCAN+rVV10", "program": "dft", "known_error": "On insulators without a U in our tests, it told rightly whether a magnet has a net moment or is an antiferromagnet in 124 of 135, missed measured ordered moments by 0.4 μB on average, and gave an order to 9 of 22 that really have none. Its competing phases and elements may have used any of our builds. Put on one zero, their energies agreed within 0.13 meV per atom in nine of ten, but about one magnetic run in fifty ended in another state."}, "notes": ["The moments are spins alone, and a site's is that within a sphere whose radius is about 0.4 of its atom's shortest bond.", "Without a U, the gap in r²SCAN+rVV10 of a compound with moments on an open d shell can be several times too narrow."], "caution": "Some of these results are doubtful; see the notes after them.", "structure": {"cell": {"a": 8.713, "b": 9.748, "c": 6.515, "beta": 96.7}, "sites": [["Rb", "2a", 0, 0, 0], ["Cr", "2b", 0, 0.6148, 0.5], ["P", "4c", 0.1988, 0.2718, 0.5776], ["Se", "4c", 0.1614, 0.6403, 0.2032], ["S", "2b", 0, 0.1438, 0.5], ["S", "4c", 0.1436, 0.446, 0.7181], ["S", "4c", 0.1788, 0.7847, 0.6667]], "relaxed_in": "r²SCAN+rVV10", "starting_structure": "a calculated one from the Open Quantum Materials Database"}, "values": {"magnetic_order": "antiferromagnetic", "kind_of_order_is_decided_in_this_method": true, "net_moment_μB_per_formula_unit": 0.0, "site_moments_μB": {"Cr": [2.74, -2.74]}, "list_of_orders": [{"order": "the ground state's order (spins opposed in none of the Cr–Cr pairs at 6.51 Å and all at 6.54 Å)", "energy_meV_per_magnetic_atom": -5.1}, {"order": "spins opposed in all of the Cr–Cr pairs at 6.51 Å and all at 6.54 Å", "energy_meV_per_magnetic_atom": -5.1}, {"order": "spins opposed in none of the Cr–Cr pairs at 6.51 Å and half at 6.54 Å", "energy_meV_per_magnetic_atom": -4.1}, {"order": "spins opposed in all of the Cr–Cr pairs at 6.51 Å and half at 6.54 Å", "energy_meV_per_magnetic_atom": -3.5}, {"order": "parallel spins", "energy_meV_per_magnetic_atom": 0}]}, "ground_state": {"method": "r²SCAN+rVV10", "program": "dft", "energy_above_hull_meV_per_atom": 5}, "notes_on_the_results": {"notes": ["By their coarse meshes of k-points, the list's energies can be several meV off.", "Spins are parallel out to 6.51 Å, and opposed in all of the Cr–Cr pairs at 6.54 Å and in none at 8.71 Å. The spins form alternating (010) layers, 4.9 Å apart. With its spins parallel, the net moment is 3.00 μB per formula unit, which counts the spin outside the spheres too.", "This is the lowest state found from seven collinear starts. The list's distances and energies, per Cr, are from rougher runs with fewer k-points, on the structure relaxed from parallel spins. With the full k-points, and relaxed only where that promised a gain, this state lies 5.2 meV per Cr below parallel spins. Relaxing this order promised next to no gain, so its structure is the one to which the parallel start relaxed. The list leaves out further states, from +0.4 up."]}}